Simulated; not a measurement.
{"formula": "CaNiCuGa2", "space_group": "I-4m2", "property": "electric field gradients and quadrupole couplings", "method": {"name": "r²SCAN", "program": "our DFT code", "known_error": "In our tests on 74 crystals, 83 quadrupole couplings of various elements lay typically 10% from the measured ones, and within 25% four times in five, though small ones can be far off."}, "notes": ["The gradients are for atoms at rest. Vzz is the tensor's principal value of largest size. A coupling is the size of eQVzz/h, for the isotope's tabulated quadrupole moment Q (Stone, IAEA, INDC(NDS)-0833, 2021).", "The gradient at Ni is less sure than the known error says. In our repeats of gradients over 0.3 × 10²¹ V/m² that passed our other checks, our DFT code's and VASP's sizes differed by over a quarter at 17 of 48 sites of Ni and 12 of 44 of Ir, against 4% of all others."], "caution": "Some of these results are doubtful; see the notes after them.", "values": {"sites": {"Ca": {"Vzz_1e21_V_per_m2": -0.86, "asymmetry": 0.0, "isotope": "43Ca", "quadrupole_coupling_size_MHz": 0.847, "highest_NQR_line_MHz": 0.181}, "Ni": {"Vzz_1e21_V_per_m2": -0.4, "asymmetry": 0.0, "isotope": "61Ni", "quadrupole_coupling_size_MHz": 1.55, "highest_NQR_line_MHz": 0.777}, "Cu": {"Vzz_1e21_V_per_m2": 1.83, "asymmetry": 0.0, "Vzz_axis": "along c", "isotope": "63Cu", "quadrupole_coupling_size_MHz": 9.73, "highest_NQR_line_MHz": 4.86}, "Ga": {"Vzz_1e21_V_per_m2": 3.58, "asymmetry": 0.67, "isotope": "69Ga", "quadrupole_coupling_size_MHz": 14.8, "highest_NQR_line_MHz": 7.94}}}, "structure": {"cell": {"a": 4.177, "c": 9.835}, "sites": [["Ca", "2a", 0, 0, 0], ["Ni", "2c", 0, 0.5, 0.25], ["Cu", "2d", 0, 0.5, 0.75], ["Ga", "4e", 0, 0, 0.3671]], "relaxed_in": "r²SCAN", "starting_structure": "a calculated one from the Alexandria database"}, "ground_state": {"method": "r²SCAN", "program": "our DFT code", "energy_above_hull_meV_per_atom": 59, "magnetic_order": "none"}, "notes_on_the_results": {"notes": ["By Löwdin's projections, Cu's d orbitals hold 9.70 electrons, and dxy + dx²−y² − (dxz + dyz)/2 − dz² is −0.02, with z along the axis of Vzz. These counts move charge from anions to cations, so they compare only between sites with like neighbours, and to about 0.03 electron. A positive imbalance makes Vzz more positive, but uneven p orbitals, which aren't counted, often outweigh it.", "At Ca, Ni and Ga, a coarser mesh of k-points may change the gradient by up to a quarter, or by 0.04 × 10²¹ V/m² where it is small."]}, "run_times": {"this_property": ["Our DFT code, r²SCAN single point with electric field gradients, 2 runs (5 atoms): 20 s (2,025 k-points) and 41 s (4,800 k-points) on 4 vCPUs (AMD EPYC).", "Our DFT code, r²SCAN single point (5 atoms, 1,125 k-points): 15 s on 4 vCPUs (AMD EPYC).", "Together these used 5.1 vCPU-minutes."]}}